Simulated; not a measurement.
{"property": "formation energy and charge levels of a defect in a 2D semiconductor or insulator", "host": "monolayer MoTe₂ (2H)", "formula": "MoTe2", "defect": "P on a site of Te beside P on a site of Te in the same plane of atoms", "symbol": "P_Te–P_Te", "series": ["Atoms on a site of Te, beside another of the same in the same plane of atoms, in monolayer MoTe₂, with what is put in changing", "Monolayers with P on the site of an anion beside P on the site of an anion in the same plane of atoms, with the host changing"], "method": "Plane-wave PAW DFT in our DFT code, on a free-standing monolayer that repeats only in its plane, with no symmetry and no vibrations. r²SCAN+rVV10 made 74 rough relaxations in a cell of 36 sites at one k-point, from different sites, remade bonds, random moves and net spins, and from the lowest neutral shapes among 120 relaxations in a learned potential. The search had no starts from the learned potential PET-MAD. In 3,051 other cases its starts gave a neutral form over 0.1 eV (4% of a typical gap) below the other first starts' in 1.0%, and such a form of another defect in 2.4%. That test covered only neutral states. r²SCAN+rVV10 relaxed the lowest few at each charge in the main cell of 108 sites at Γ, and HSE06, which has no dispersion here, relaxed the lowest few of those, and each charge's shape at the next. r²SCAN+rVV10 also tried HSE06's lowest. rev-vdW-DF2 relaxed only r²SCAN+rVV10's lowest, or failing that HSE06's. Each of these three functionals has its own lattice, which is held. Forces were brought under 0.025 eV/Å. The charges from −2 to +2 were tried. The screened hybrid is a single point on HSE06's structure. It is r²SCAN with a share of exact exchange that follows the sheet's calculated screening, from 5% at short range to 100% at long range. Spin–orbit coupling is only in the values that name it, which are single points with any moment along the normal. Each listed charge's lowest state in the main cell was tested by our DFT code's search for lower electronic states. A charged cell is corrected to a lone defect by our own form of the dielectric-slab correction (after Komsa and others, Phys. Rev. X 4, 031044), with r²SCAN+rVV10's static polarisabilities and the far atoms' potentials. The large cell has 243 sites.", "lab_check_and_known_error": "This kind missed its lab check for levels, sites and ionisation energies, and passed it for the type of doping. The levels were measured by tunnelling in Mo and W dichalcogenides on substrates, while these sheets are free, and are themselves uncertain by 0.1 to 0.35 eV. With spin–orbit shifts added, HSE06's one-electron levels missed 21 measured depths by 0.30 eV on average (14% of the gap, against a mark of 10%), mostly by being shallower, and ordered 87% of clearly different pairs rightly. Its charge transition levels missed 12 by 0.29 eV (15%), the screened hybrid's by 0.27 (14%), and both ordered only 55% rightly. HSE06 had the measured type of doping in 24 of 26 cases, and the site, shape or spin in 10 of 14, some of them measured on thicker crystals, and two hosts' ionisation energies missed by 3% on average. Before doubtful measurements were set aside those were 25 of 29, 10 of 15 and, for three hosts, 6%. No formation energy was checked against a measurement. In r²SCAN+rVV10, and mostly in Mo and W dichalcogenides, a cell about twice as large moved formation energies and levels by 0.02 eV on average (under 1% of the mean energy or gap), though a shallow carrier's can move by 0.2. In that functional VASP repeated 49 formation energies to 0.02 eV on average (0.7% of their mean size), and 99 levels to under 0.01 eV (0.3% of the gap). In 59 cases from across this kind, a search with three times the starts found an HSE06 state that was over 0.1 eV lower (4% of a typical gap) at 10 of 195 charges, by up to 0.85 eV, though at none in a Mo or W dichalcogenide.", "definitions": "A defect counts as named while its guests stay near their sites and no other atom leaves its own by most of a bond. Other defects of the same atoms, such as swaps, weren't searched in full. Charge transition levels are thermodynamic, between the lowest shapes and spins found at each charge, and include the weakly screened energy of charging a sheet in vacuum. Of the band gaps, only the screened hybrid's and G₀W₀'s have that energy too, so a level just beyond another method's edge (a negative depth) can be inside a free sheet's gap. The screened hybrid's depths can be a few tenths of an eV too large, as its gap is mostly wider than G₀W₀'s and lacks spin–orbit coupling. A substrate or a dielectric would narrow the gap, and make donors and acceptors shallower. A carrier spreads over the cell if its mean weight on the outer half of the atoms is over 60% of that on all. A charge that is only such a carrier isn't counted, and a method that doesn't hold a charge has no value for its levels. A defect that is positive at mid-gap acts as a donor, and one that is negative as an acceptor, while a neutral one may still be a deep trap. There two charges are given where a level lies within 0.1 eV, and a neutral defect's spread carrier counts as given up. The screening length is 2π times the in-plane polarisability. One-electron levels are Kohn–Sham eigenvalues above that method's valence band, aligned by the far atoms with no charge correction. They're among the ten bands on either side of the last filled one, less those that spread over the cell. Without spin or spin–orbit coupling each holds two electrons. HSE06's solid reservoirs have r²SCAN+rVV10's cells, which are scaled to its own minimum unless they hold layers, chains or molecules. In a limit that is rich in one of the host's elements, the monolayer sets the other's, and no further compound is considered. A method in which the monolayer is unstable against its elements has no such limits. Heights count from the bent sheet, and nearest atoms are in Å from the defect's middle, with z along the normal. Moments are Hirshfeld's. A small v is a vacancy.", "notes": ["P_Te–P_Te(0) is counted, in r²SCAN+rVV10 and the runs that start from it, with another shape. There: One P lies 0.52 Å inwards from a site of Te, with 3 Mo at 2.37 Å. One P lies 0.57 Å inwards from a site of Te, with 3 Mo at 2.36 Å. The two sites are 3.54 Å apart, in one plane of atoms. The P and the other P are 3.51 Å apart.", "In HSE06 the level to the charge +2 lies well inside the valence band, and isn't listed.", "In HSE06 the charge +1 is stable over less than 0.15 eV, which is within the method's error."], "host_values": {"lattice_constants_Å": {"HSE06": [3.512], "r²SCAN+rVV10": [3.54], "rev-vdW-DF2": [3.538]}, "bonds_in_HSE06_Å": {"Mo–Te": [2.7]}, "band_gap_eV": {"HSE06": 1.57, "screened hybrid": 1.9, "r²SCAN+rVV10": 1.17, "rev-vdW-DF2": 1.11, "r²SCAN+rVV10 with spin–orbit coupling": 1.04, "G₀W₀ from r²SCAN, on HSE06's structure": 1.67}, "valence_band_from_the_vacuum_eV": {"HSE06": -5.22, "screened hybrid": -5.4, "r²SCAN+rVV10": -5.08, "rev-vdW-DF2": -5.08, "r²SCAN+rVV10 with spin–orbit coupling": -4.95}, "static_screening_length_in_r²SCAN+rVV10_Å": 67.6, "carriers_trapped_by_the_perfect_sheet": {"about": "In the same cells and methods, the sheet with no defect was searched for a pair of holes or of electrons that traps itself, from joined atoms and broken bonds, and in HSE06 for a single carrier, from a few distortions. A positive depth means that they are lower trapped than in the band, and a negative one that the state is metastable. No barrier to trapping was calculated, and none of this was checked against a measurement.", "states": [{"carriers": "an electron", "structure_in_HSE06": "No bond is made or broken. The largest moment is 0.78 μB, on Mo.", "transition": "(0/-1)", "below_the_conduction_band_eV": {"HSE06": -0.06, "screened hybrid": 0.02}}, {"carriers": "two electrons", "structure_in_HSE06": "No bond is made or broken. The largest moment is 0.80 μB, on Mo.", "transition": "(0/-2)", "below_the_conduction_band_eV": {"HSE06": -0.33, "screened hybrid": -0.24}}]}, "formation_energy_eV_per_formula_unit": {"HSE06": -1.0, "r²SCAN+rVV10": -0.66, "rev-vdW-DF2": -0.53}}, "formation_energy_when_neutral_eV": {"caution": "Some of these results are doubtful; see the notes after them.", "from black P and solid Te (P3_121)": {"HSE06": 1.26, "r²SCAN+rVV10": 1.14, "rev-vdW-DF2": 0.95, "r²SCAN+rVV10 in the large cell": 1.13}, "on the two limits": "They are lower bounds, since a guest's own compounds with the host's elements may form first, which can raise them by several eV.", "Mo-rich, with P from black P": {"HSE06": 0.26, "r²SCAN+rVV10": 0.48, "rev-vdW-DF2": 0.42}, "Te-rich, with P from black P": {"HSE06": 1.26, "r²SCAN+rVV10": 1.14, "rev-vdW-DF2": 0.95}, "notes_on_the_results": {"caution": ["At the charge 0, r²SCAN+rVV10 has another shape or spin than HSE06, and rev-vdW-DF2 starts from that."]}}, "energy_to_part_it_into_its_two_neutral_defects_eV": {"HSE06": 0.09, "r²SCAN+rVV10": 0.07, "rev-vdW-DF2": 0.16}, "charge_with_the_Fermi_level_at_mid_gap": {"HSE06": "0 or -1", "screened hybrid": "0 or -1", "r²SCAN+rVV10": "0 or -1", "rev-vdW-DF2": "0 or -1"}, "charges_stable_within_the_gap": {"HSE06": [1, 0, -1, -2], "screened hybrid": [1, 0, -1, -2]}, "charge_transition_levels": [{"transition": "(+1/0)", "caution": "Some of these results are doubtful; see the notes after them.", "from_the_vacuum_eV": {"HSE06": -5.2, "screened hybrid": -5.17, "r²SCAN+rVV10": -5.2, "rev-vdW-DF2": -5.28, "r²SCAN+rVV10 with spin–orbit coupling": -5.19, "r²SCAN+rVV10 in the large cell": -5.21}, "above_the_valence_band_eV": {"HSE06": 0.02, "screened hybrid": 0.22, "r²SCAN+rVV10": -0.12, "rev-vdW-DF2": -0.2, "r²SCAN+rVV10 with spin–orbit coupling": -0.24, "r²SCAN+rVV10 in the large cell": -0.13}, "below_the_conduction_band_eV": {"HSE06": 1.55, "screened hybrid": 1.68, "r²SCAN+rVV10": 1.29, "rev-vdW-DF2": 1.31, "r²SCAN+rVV10 with spin–orbit coupling": 1.28, "r²SCAN+rVV10 in the large cell": 1.3}, "notes_on_the_results": {"caution": ["At the charge 0, r²SCAN+rVV10 has another shape or spin than HSE06, and rev-vdW-DF2 starts from that."]}}, {"transition": "(0/-1)", "caution": "Some of these results are doubtful; see the notes after them.", "from_the_vacuum_eV": {"HSE06": -4.46, "screened hybrid": -4.5, "r²SCAN+rVV10": -4.5, "rev-vdW-DF2": -4.51, "r²SCAN+rVV10 with spin–orbit coupling": -4.48, "r²SCAN+rVV10 in the large cell": -4.51}, "above_the_valence_band_eV": {"HSE06": 0.75, "screened hybrid": 0.9, "r²SCAN+rVV10": 0.58, "rev-vdW-DF2": 0.57, "r²SCAN+rVV10 with spin–orbit coupling": 0.46, "r²SCAN+rVV10 in the large cell": 0.57}, "below_the_conduction_band_eV": {"HSE06": 0.82, "screened hybrid": 1.01, "r²SCAN+rVV10": 0.6, "rev-vdW-DF2": 0.53, "r²SCAN+rVV10 with spin–orbit coupling": 0.57, "r²SCAN+rVV10 in the large cell": 0.6}, "notes_on_the_results": {"caution": ["At the charge 0, r²SCAN+rVV10 has another shape or spin than HSE06, and rev-vdW-DF2 starts from that."]}}, {"transition": "(-1/-2)", "from_the_vacuum_eV": {"HSE06": -3.8, "screened hybrid": -3.79, "r²SCAN+rVV10": -3.78, "rev-vdW-DF2": -3.85, "r²SCAN+rVV10 with spin–orbit coupling": -3.77, "r²SCAN+rVV10 in the large cell": -3.81}, "above_the_valence_band_eV": {"HSE06": 1.41, "screened hybrid": 1.61, "r²SCAN+rVV10": 1.29, "rev-vdW-DF2": 1.23, "r²SCAN+rVV10 with spin–orbit coupling": 1.18, "r²SCAN+rVV10 in the large cell": 1.26}, "below_the_conduction_band_eV": {"HSE06": 0.16, "screened hybrid": 0.29, "r²SCAN+rVV10": -0.12, "rev-vdW-DF2": -0.13, "r²SCAN+rVV10 with spin–orbit coupling": -0.14, "r²SCAN+rVV10 in the large cell": -0.09}}], "agreement_of_the_methods": "HSE06, r²SCAN+rVV10 and rev-vdW-DF2 agree on the sign of the formation energy from the elements, and span 0.31 eV, or 25% of the largest. HSE06, screened hybrid, r²SCAN+rVV10 and rev-vdW-DF2 agree on its charge at mid-gap, though a level lies close to there. From the vacuum, the 4 functionals' (+1/0) levels span 0.11 eV, or 7% of HSE06's gap. From the vacuum, the 4 functionals' (0/-1) levels span 0.05 eV, or 3% of HSE06's gap. From the vacuum, the 4 functionals' (-1/-2) levels span 0.07 eV, or 4% of HSE06's gap.", "states": [{"charge": 1, "method": "HSE06", "net_spin_μB": 1, "structure": "One P lies 0.52 Å inwards from a site of Te, with 3 Mo at 2.35 (×2) and 2.37 Å. One P lies 0.98 Å inwards from a site of Te, with 3 Mo at 2.34 Å and 1 Te at 2.58 Å. The two sites are 3.51 Å apart, in one plane of atoms. The P and the other P are 3.56 Å apart.", "largest_moments_μB": ["P 0.36", "Mo 0.11", "Mo 0.08", "Mo 0.08", "Mo 0.08", "Mo 0.08", "Mo 0.06"], "Bader_charges_e": ["P -0.54", "P -0.48"], "one_electron_levels_in_the_gap_eV": {"HSE06": ["1.12: up, empty, 38% on Mo, 31% on Te, 30% on P", "1.42: up, empty, 79% on Mo, 19% on Te", "0.59: down, empty, 44% on Mo, 31% on P, 25% on Te", "1.20: down, empty, 40% on Mo, 32% on Te, 28% on P"], "r²SCAN+rVV10 with spin–orbit coupling": ["0.17: empty", "0.57: empty", "0.65: empty"]}, "charge_correction_eV": 0.65, "nearest_atoms": ["P 0.88 -1.53 1.18", "P -0.88 1.53 0.72", "Mo -2.76 2.64 -0.12", "Mo 1.01 2.62 -0.14", "Mo -0.84 -0.64 -0.17", "Mo 0.93 -3.50 -0.11", "Mo 2.53 -0.46 -0.13", "Te -0.88 1.56 -1.86", "Te 0.91 -1.56 -2.03", "Te 4.31 -1.49 1.68", "Te -2.55 -1.47 1.74", "Te 2.57 1.49 1.74", "Te -0.85 -4.49 1.70", "Te 0.87 4.54 1.75", "Te -4.35 1.54 1.76", "Te 2.62 -4.51 1.75", "Te -2.62 4.56 1.76", "Mo -4.30 -0.45 -0.06", "Mo -0.88 5.52 -0.06"]}, {"charge": 0, "method": "HSE06", "net_spin_μB": 0, "structure": "One P lies 0.35 Å inwards from a site of Te, with 3 Mo at 2.42 Å. One P lies 0.96 Å inwards and 0.08 Å sideways from a site of Te, with 3 Mo at 2.34 (×2) and 2.36 Å and 1 Te at 2.60 Å. The two sites are 3.51 Å apart, in one plane of atoms. The P and the other P are 3.52 Å apart.", "Bader_charges_e": ["P -0.60", "P -0.48"], "one_electron_levels_in_the_gap_eV": {"HSE06": ["1.19: empty, 38% on Mo, 31% on P, 31% on Te"], "r²SCAN+rVV10 with spin–orbit coupling": ["0.31 (×2): empty"]}, "nearest_atoms": ["P 0.87 -1.50 1.34", "P -0.87 1.50 0.74", "Mo -0.82 -0.65 -0.18", "Mo 0.98 2.65 -0.14", "Mo -2.74 2.64 -0.11", "Mo 0.94 -3.41 -0.13", "Mo 2.47 -0.45 -0.15", "Te -0.88 1.56 -1.86", "Te 2.54 1.48 1.72", "Te 4.26 -1.45 1.66", "Te -0.83 -4.44 1.67", "Te 0.90 -1.53 -2.07", "Te -2.55 -1.45 1.72", "Te 2.59 -4.46 1.73", "Te -4.35 1.56 1.76", "Te 0.86 4.57 1.74", "Te -2.63 4.58 1.75", "Mo -4.31 -0.42 -0.06", "Mo -0.89 5.56 -0.06"], "next_states_found": [{"higher_by_eV": {"HSE06": 0.02}, "net_spin_μB": 0, "structure": "One P lies 0.56 Å inwards from a site of Te, with 3 Mo at 2.36 Å. One P lies 0.56 Å inwards from a site of Te, with 3 Mo at 2.37 Å. The two sites are 3.51 Å apart, in one plane of atoms. The P and the other P are 3.49 Å apart. Its moments are opposed (a broken-symmetry state), so this isn't a true gap between multiplets."}, {"higher_by_eV": {"HSE06": 0.14}, "net_spin_μB": 2, "structure": "One P lies 0.57 Å inwards from a site of Te, with 3 Mo at 2.37 (×2) and 2.38 Å. One P lies 0.57 Å inwards from a site of Te, with 3 Mo at 2.37 (×2) and 2.38 Å. The two sites are 3.51 Å apart, in one plane of atoms. The P and the other P are 3.46 Å apart."}]}, {"charge": -1, "method": "HSE06", "net_spin_μB": 1, "structure": "One P lies 0.39 Å inwards from a site of Te, with 3 Mo at 2.41 Å. One P lies 0.51 Å inwards and 0.05 Å sideways from a site of Te, with 3 Mo at 2.38 Å. The two sites are 3.51 Å apart, in one plane of atoms. The P and the other P are 3.44 Å apart.", "largest_moments_μB": ["P 0.30", "Mo 0.15", "P 0.10", "Mo 0.08", "Mo 0.07", "Te 0.05"], "Bader_charges_e": ["P -0.61", "P -0.57"], "one_electron_levels_in_the_gap_eV": {"HSE06": ["0.15: up, filled, 45% on Mo, 31% on P, 24% on Te", "0.09: down, filled, 51% on Mo, 26% on P, 23% on Te", "0.91: down, empty, 42% on Mo, 32% on P, 26% on Te"], "r²SCAN+rVV10 with spin–orbit coupling": ["0.11: filled", "0.47: empty"]}, "charge_correction_eV": 0.66, "nearest_atoms": ["P 0.86 -1.49 1.30", "P -0.86 1.49 1.19", "Mo 0.81 2.54 -0.13", "Mo -0.79 -0.47 -0.16", "Mo -2.58 2.51 -0.11", "Mo 2.56 -0.55 -0.13", "Mo 0.87 -3.43 -0.12", "Te -0.88 1.55 -2.00", "Te 0.89 -1.52 -2.03", "Te 2.51 1.45 1.68", "Te -2.53 -1.45 1.69", "Te -0.83 -4.46 1.72", "Te 4.30 -1.49 1.72", "Te -4.31 1.53 1.73", "Te 2.59 -4.48 1.71", "Te 0.85 4.51 1.72", "Te -2.60 4.52 1.71"]}, {"charge": -2, "method": "HSE06", "net_spin_μB": 0, "structure": "One P lies 0.36 Å inwards and 0.07 Å sideways from a site of Te, with 3 Mo at 2.42 and 2.45 (×2) Å. One P lies 0.36 Å inwards and 0.07 Å sideways from a site of Te, with 3 Mo at 2.42 and 2.45 (×2) Å. The two sites are 3.52 Å apart, in one plane of atoms. The P and the other P are 3.37 Å apart.", "Bader_charges_e": ["P -0.62", "P -0.62"], "one_electron_levels_in_the_gap_eV": {"HSE06": ["0.16: filled, 71% on Mo, 25% on Te", "0.34: filled, 44% on Mo, 33% on P, 23% on Te"], "r²SCAN+rVV10 with spin–orbit coupling": ["0.12 (×2): filled", "0.29 (×2): filled"]}, "charge_correction_eV": 2.66, "nearest_atoms": ["P 0.84 -1.46 1.32", "P -0.84 1.46 1.32", "Mo 2.56 -0.58 -0.15", "Mo 0.78 2.50 -0.14", "Mo -2.54 2.46 -0.13", "Mo 0.86 -3.43 -0.13", "Mo -0.77 -0.44 -0.21", "Te -2.47 -1.42 1.66", "Te 2.50 1.44 1.65", "Te -0.87 1.54 -2.05", "Te 0.90 -1.52 -2.06", "Te -2.58 4.47 1.70", "Te 2.58 -4.47 1.69", "Te -0.82 -4.46 1.71", "Te -4.28 1.52 1.71", "Te 4.29 -1.50 1.71", "Te 0.85 4.47 1.71"]}], "lowest_neutral_shapes_of_the_search": [{"method": "r²SCAN+rVV10, roughly, in the small cell", "above_the_lowest_eV": 0.0, "net_spin_μB": 0, "structure": "One P lies 0.51 Å inwards from a site of Te, with 3 Mo at 2.37 (×2) and 2.39 Å. One P lies 0.52 Å inwards from a site of Te, with 3 Mo at 2.37 (×2) and 2.39 Å. The two sites are 3.54 Å apart, in one plane of atoms. The P and the other P are 3.53 Å apart."}, {"method": "r²SCAN+rVV10, roughly, in the small cell", "above_the_lowest_eV": 0.02, "net_spin_μB": 0, "structure": "One P lies 0.36 Å inwards from a site of Te, with 3 Mo at 2.41 (×2) and 2.43 Å. One P lies 0.85 Å inwards and 0.05 Å sideways from a site of Te, with 3 Mo at 2.36 Å and 1 Te at 2.72 Å. The two sites are 3.54 Å apart, in one plane of atoms. The P and the other P are 3.56 Å apart."}], "run_times": ["r²SCAN+rVV10 single point in our DFT code (36 atoms): 14 s on 4 vCPUs (AMD EPYC).", "r²SCAN+rVV10 rough relaxations of the search, up to eight in turn, in our DFT code, 18 runs (36 atoms): 44 to 1,067 s each on 4 vCPUs (AMD EPYC 9755).", "relaxations with a learned potential, and not DFT (36 atoms): 2 s on one shared H100.", "r²SCAN+rVV10 single point in our DFT code, 7 runs (108 atoms): 43 to 279 s each on 16 vCPUs (AMD EPYC, AMD EPYC 9755).", "r²SCAN+rVV10 relaxation in our DFT code, 9 runs (108 atoms): 124 to 454 s each on 16 vCPUs (AMD EPYC 9755, Intel Xeon 6975P-C).", "HSE06 single point in our DFT code (108 atoms): 14 s on one H100.", "HSE06 relaxation in our DFT code, 15 runs (108 atoms): 12 to 35 s each on one H100.", "HSE06 search for a lower electronic state in our DFT code, 6 runs (108 atoms): 47 to 105 s each on one H100.", "r²SCAN+rVV10 search for a lower electronic state in our DFT code, 6 runs (108 atoms): 570 to 1,370 s each on 16 vCPUs (AMD EPYC 9755).", "screened hybrid single point in our DFT code (108 atoms): 31 s on one H200.", "screened hybrid single point with a search for a lower electronic state in our DFT code, 5 runs (108 atoms): 51 to 148 s each on one H100.", "rev-vdW-DF2 single point in our DFT code (108 atoms): 26 s on 16 vCPUs (AMD EPYC).", "rev-vdW-DF2 relaxation with a search for a lower electronic state in our DFT code, 5 runs (108 atoms): 129 to 391 s each on 16 vCPUs (AMD EPYC 9755).", "r²SCAN+rVV10 spin–orbit single point in our DFT code (108 atoms): 15 s on one H200.", "r²SCAN+rVV10 spin–orbit single point with a search for a lower electronic state in our DFT code, 5 runs (108 atoms): 22 to 55 s each on one H100.", "r²SCAN+rVV10 single point in our DFT code (243 atoms): 141 s on 32 vCPUs (AMD EPYC).", "r²SCAN+rVV10 relaxation in our DFT code, 5 runs (243 atoms): 22 to 42 s each on one H100."]}